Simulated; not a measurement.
{"formula": "La4Cu2Au5", "space_group": "P2/m", "property": "electric field gradients and quadrupole couplings", "method": {"name": "r²SCAN", "program": "dft", "known_error": "These runs use's own PAW data, which differ from the ground state's."}, "notes": ["The gradients are for atoms at rest. Vzz is the tensor's principal value of largest size. A coupling is the size of eQVzz/h, for the isotope's tabulated quadrupole moment Q (Stone, IAEA, INDC(NDS)-0833, 2021). A site's number counts its element's sites in the structure's order.", "Spin–orbit coupling is left out, which can move the gradients at and beside Au. In our tests it moved some heavy elements' by next to nothing, and Bi's in Bi₂Se₃ by over half."], "caution": "Some of these results are doubtful; see the notes after them.", "structure": {"cell": {"a": 7.633, "b": 3.987, "c": 8.757, "beta": 91.06}, "sites": [["La", "2m", 0.2332, 0, 0.3746], ["La", "2m", 0.2779, 0, 0.8641], ["Cu", "2n", 0.4375, 0.5, 0.622], ["Au", "1b", 0, 0.5, 0], ["Au", "2n", 0.0977, 0.5, 0.6398], ["Au", "2n", 0.3747, 0.5, 0.1281]], "relaxed_in": "r²SCAN", "starting_structure": "a calculated one from the Alexandria database"}, "values": {"sites": {"La1": {"Vzz_1e21_V_per_m2": 3.19, "asymmetry": 0.98, "isotope": "139La", "quadrupole_coupling_size_MHz": 15.9, "highest_NQR_line_MHz": 3.06}, "La2": {"Vzz_1e21_V_per_m2": -3.47, "asymmetry": 1.0, "isotope": "139La", "quadrupole_coupling_size_MHz": 17.3, "highest_NQR_line_MHz": 3.31}, "Cu": {"Vzz_1e21_V_per_m2": 5.71, "asymmetry": 0.37, "isotope": "63Cu", "quadrupole_coupling_size_MHz": 30.4, "highest_NQR_line_MHz": 15.5}, "Au1": {"Vzz_1e21_V_per_m2": -26.9, "asymmetry": 0.97, "isotope": "197Au", "quadrupole_coupling_size_MHz": 356, "highest_NQR_line_MHz": 204}, "Au2": {"Vzz_1e21_V_per_m2": 23.3, "asymmetry": 0.93, "Vzz_axis": "along b", "isotope": "197Au", "quadrupole_coupling_size_MHz": 308, "highest_NQR_line_MHz": 175}, "Au3": {"Vzz_1e21_V_per_m2": 23.7, "asymmetry": 0.98, "isotope": "197Au", "quadrupole_coupling_size_MHz": 314, "highest_NQR_line_MHz": 180}}}, "ground_state": {"method": "r²SCAN", "program": "dft", "energy_above_hull_meV_per_atom": 49, "magnetic_order": "none"}, "notes_on_the_results": {"notes": ["By Löwdin's projections in the DFT code, Au1's d orbitals hold 9.66 electrons, and dxy + dx²−y² − (dxz + dyz)/2 − dz² is −0.03, with z along the axis of Vzz; Au2's d orbitals hold 9.60 electrons, and dxy + dx²−y² − (dxz + dyz)/2 − dz² is +0.01, with z along the axis of Vzz; Au3's d orbitals hold 9.61 electrons, and dxy + dx²−y² − (dxz + dyz)/2 − dz² is +0.01, with z along the axis of Vzz. These counts move charge from anions to cations, so they compare only between sites with like neighbours, and to about 0.03 electron. A positive imbalance makes Vzz more positive, but uneven p orbitals, which aren't counted, often outweigh it.", "The gradient at Au1, Au2 and Au3 is less sure than the known error says. Those of linear gold(I) were 11 to 38% too small, and those of square-planar gold(III) up to 1.9 mm/s off, most of all where the measured one is near zero.", "At La1, La2 and Cu, a coarser mesh of k-points may change the gradient by up to a quarter, or by 0.04 × 10²¹ V/m² where it is small.", "Where the asymmetry is near 1, Vzz's sign and axis say little."]}, "run_times": {"this_property": ["r²SCAN single point with electric field gradients (11 atoms, 672 k-points): 4.6 min on 4 vCPUs (Intel Xeon).", "r²SCAN single point with electric field gradients on a coarser k-mesh as a check (11 atoms, 336 k-points): 2.0 min on 4 vCPUs (Intel Xeon).", "r²SCAN single point (11 atoms, 336 k-points): 36 s on 16 vCPUs (Intel Xeon).", "Together these used 36 vCPU-minutes."]}}